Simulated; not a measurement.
{"formula": "LiMnVO4", "space_group": "Cmcm", "property": "magnetic ground state among collinear orders", "method": {"name": "r²SCAN+U (U = 1.7 eV on Mn and 1 eV on V)", "program": "dft", "known_error": "On oxides and halides with a U in our tests, it told rightly whether a magnet has a net moment or is an antiferromagnet in 158 of 184, missed measured ordered moments by 0.3 μB on average, and gave an order to 10 of 11 that really have none. Its competing phases and elements may have used one too. Put on one zero, their energies agreed within 0.13 meV per atom in nine of ten, but about one magnetic run in fifty ended in another state."}, "notes": ["The moments are spins alone, and a site's is that within a sphere whose radius is about 0.4 of its atom's shortest bond.", "In our tests on oxides of divalent Mn or Ni, the gap in r²SCAN with a U was mostly too narrow, by up to 1.8 eV."], "caution": "Some of these results are doubtful; see the notes after them.", "values": {"magnetic_order": "antiferromagnetic", "kind_of_order_is_decided_in_this_method": true, "net_moment_μB_per_formula_unit": 0.0, "site_moments_μB": {"Mn": [4.19, -4.19]}, "list_of_orders": [{"order": "the ground state's order (spins opposed in all of the Mn–Mn pairs at 3.16 Å and all at 5.21 Å)", "energy_meV_per_magnetic_atom": -9.3}, {"order": "spins opposed in all of the Mn–Mn pairs at 3.16 Å and half at 5.21 Å", "energy_meV_per_magnetic_atom": -8.2}, {"order": "spins opposed in all of the Mn–Mn pairs at 3.16 Å and none at 5.21 Å", "energy_meV_per_magnetic_atom": -6.6}, {"order": "spins opposed in half of the Mn–Mn pairs at 3.16 Å and all at 5.21 Å", "energy_meV_per_magnetic_atom": -4.4}, {"order": "parallel spins", "energy_meV_per_magnetic_atom": 0}]}, "structure": {"cell": {"a": 5.781, "b": 8.685, "c": 6.302}, "sites": [["Li", "4c", 0, 0.3383, 0.25], ["Mn", "4a", 0, 0, 0], ["V", "4c", 0, 0.6442, 0.25], ["O", "8f", 0, 0.2445, 0.5296], ["O", "8g", 0.2372, 0.5195, 0.25]], "relaxed_in": "r²SCAN+U (U = 1.7 eV on Mn and 1 eV on V)", "starting_structure": "a measured one from the Crystallography Open Database"}, "ground_state": {"method": "r²SCAN+U", "program": "dft", "energy_above_hull_meV_per_atom": 0}, "notes_on_the_results": {"notes": ["By their coarse meshes of k-points, the list's energies can be several meV off.", "Spins are opposed in all of the Mn–Mn pairs at 3.15 Å. The spins form alternating (011) layers, 2.6 Å apart.", "This is the lowest state found from nine collinear starts. The list's distances and energies, per Mn, are from rougher runs with fewer k-points, on the structure relaxed from parallel spins. With the two compared states relaxed and with the full k-points, this state lies 9.7 meV per Mn below parallel spins. The list leaves out further states, from −3.5 up."]}}